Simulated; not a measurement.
{"what": "The passage of one Si atom through graphene with a single C vacancy.", "series": ["Non-metal atoms through graphene with a single C vacancy (the atom changes)", "Si atoms through openings in graphene (the opening changes)"], "method": "Plane-wave PAW DFT in VASP 6.6.1, with Gaussian smearing of 0.05 eV, and a correction of the energy for the cell's dipole. Structures, and every value that names no other method, are from r²SCAN+rVV10 on a shifted 2×2 k-mesh, at its own lattice constant. Structures, paths and vibrations are on quicker settings (450 eV, coarser grids and softer datasets), and the values under energies are single points at 500 eV. At each minimum and top the next lower total moment was tried too. So was the next higher, if the free guest and the empty sheet have that much, if moments were opposed, or if the gap for turning a spin was under 1.2 eV. Where a low-lying state had two or more unpaired electrons on separate atoms, one start with those opposed was tried as well. The values of HSE06+D3(BJ), rev-vdW-DF2, RPBE+D3(0) are single points at those structures, from r²SCAN+rVV10's lowest spin state and any of another total within 0.4 eV, and not their own minima or saddles. D3 is added by the library dftd3, with no three-body term. Each value under energies includes the change that r²SCAN+rVV10 gave on a shifted 4×4 k-mesh. The periodic cell is neutral, with one guest, and the sheet free-standing, with no substrate or field. Spin is collinear, with no spin–orbit coupling. Energies are static, with no zero-point or thermal terms, except where they say so.", "search": "The learned potential PET-MAD-S 1.6 proposed the structures: it dropped the atom on up to ten spots of each face (or of one, where they're alike) and put it at 16 random places in the sheet, all within 2.3 Å of the defect's middle, and relaxed 6 ways through, of which 1 had its minima relaxed in DFT. The minima and tops given here were then relaxed in r²SCAN+rVV10, with every atom free and the cell fixed, by our own optimiser. A hop's images were roughly relaxed across it, each with a spring to its proposed place, and its saddle was then converged with no spring. A saddle's order was tested only in the guest's own vibrations. The atom was also dropped into the widest channel in r²SCAN+rVV10 itself, and straight over the potential's best landing if that lay within the sheet and no other drop had reached it. The path is the lowest over all those hops, which may be joined through copies by symmetry. Hops that looked far lower than the highest weren't climbed. No path was tried on which the atom stays behind in place of one of the sheet's, or carries one away, so a lower route may exist.", "lab_check": "This kind missed its only measured barrier: r²SCAN+rVV10 gives 4.2 eV for H through flat graphene, four times the 1.0 eV that one lab infers for it (Sun et al., arXiv:1912.09220), perhaps of another process. H's binding to graphene is within 3% of a value inferred from its lifetime on graphite, and Si's bond in graphene's vacancy within 4% of its imaged length. Six of seven observed sites or moments are right. The exception is H on h-BN, which is seen on B in a thin film, and here rests unbonded. Nothing is checked for the chalcogenides, or for a barrier at a defect.", "known_errors": "The search can miss a lower path or minimum. Two random cases that were searched again, harder and from another seed, gave the same within 1 meV, which is too few to say how often. The cell's size is still untested for atoms. The other functionals are at the main one's lattice constant, so part of their spread is strain. In graphene and h-BN, RPBE gains about 0.8 eV for each Å by which the sheet's bonds lengthen in all, which can be most of a low barrier, and rev-vdW-DF2 a third of that. ", "definitions": "A minimum counts if the guest has pulled none of the sheet's atoms from its place and lies within 3.1 Å of the defect's axis, or else only where no other was found. A landing is the lowest such one that an atom dropped from that side relaxed into, which can lie within the sheet, or any lower one on the paths at over 0.5 Å from the middle on that side, if the way from there has the same top. A barrier is the path's top over that landing, so it leaves out the energy to get away again afterwards. The binding energy is the free atom's and the empty sheet's, less that of the deepest minimum that counts, which needn't lie on the path. A height is over the sheet's middle plane, as that lies about the atom. ", "empty_sheet": {"cell": "C71", "lattice_constant_A": 2.456, "faces_are_alike": true, "widest_straight_channel_radius_to_the_nuclei_A": 1.4, "buckling_A": 0.0, "cell_moment_muB": {"r²SCAN+rVV10": 2.0, "HSE06+D3(BJ)": 2.0, "rev-vdW-DF2": 1.85, "RPBE+D3(0)": 1.96}, "about": "It was relaxed from the lowest form that an earlier search, in our DFT code, had found from starts near the plain cut. One whose atoms have hopped to other sites could be lower.", "largest_move_as_the_opening_relaxed_A": 0.2}, "free_atom_moment_muB": {"r²SCAN+rVV10": 2.0, "HSE06+D3(BJ)": 2.0, "rev-vdW-DF2": 2.0, "RPBE+D3(0)": 2.0}, "outcome": "In r²SCAN+rVV10 the top lies 8.0 eV under the free atom, so the barrier and any rate are only those of moving between two bound sites, and not of getting free. In r²SCAN+rVV10 the opening holds the atom 8.1 eV more tightly than the perfect sheet's face does, so getting away costs more than passing.", "energies": {"barrier_from_above_eV": {"r²SCAN+rVV10": 0.72, "HSE06+D3(BJ)": 0.58, "rev-vdW-DF2": 0.98, "RPBE+D3(0)": 1.29}, "binding_energy_eV": {"r²SCAN+rVV10": 8.67, "HSE06+D3(BJ)": 8.96, "rev-vdW-DF2": 8.48, "RPBE+D3(0)": 7.97}, "top_over_the_free_atom_eV": {"r²SCAN+rVV10": -7.95, "HSE06+D3(BJ)": -8.38, "rev-vdW-DF2": -7.5, "RPBE+D3(0)": -6.69}, "deepest_minimum_over_an_adatom_on_the_perfect_sheet_eV": {"r²SCAN+rVV10": -8.11, "HSE06+D3(BJ)": -8.43, "rev-vdW-DF2": -7.79, "RPBE+D3(0)": -7.54}, "top_over_an_adatom_on_the_perfect_sheet_eV": {"r²SCAN+rVV10": -7.38, "HSE06+D3(BJ)": -7.85, "rev-vdW-DF2": -6.82, "RPBE+D3(0)": -6.26}}, "agreement": {"barrier_from_above": "The 4 functionals span 0.71 eV (99% of r²SCAN+rVV10's value), and agree on the sign.", "binding_energy": "The 4 functionals span 0.99 eV (11% of r²SCAN+rVV10's value), and agree on the sign.", "top_over_the_free_atom": "The 4 functionals span 1.69 eV (21% of r²SCAN+rVV10's value), and agree on the sign.", "note": "At the top the sheet's bonds are 0.61 Å shorter in all than at the landing. By a fit across our cases, that alone raises RPBE+D3(0)'s value by about 0.5 eV, as the sheet isn't at its own lattice constant, so the spread here isn't that of the fully relaxed methods."}, "the_guest's_vibrations_per_cm": {"about": "Harmonic, and negative where imaginary. The sheet is held still, so the top's lowest, which is taken as the one along the path, can be real. Those under about 100, or 200 for H, are within the noise.", "at_the_landing_from_above": [296, 646, 647], "at_the_top": [-58, 809, 810]}, "what_zero_point_energy_would_add_to_the_barrier_eV": 0.0, "rates": {"about": "Passages a second of an atom at the upper landing, by harmonic transition-state theory with no tunnelling: the prefactor times exp(−barrier/kT). The prefactor has only the guest's own vibrations and zero-point energy, with the sheet held still and soft or imaginary modes taken as at least 50 cm⁻¹, so it's rough, by a factor of ten or more. It leaves out getting away on the far side, and the atom's leaving, pairing or etching the sheet by easier ways.", "at_25_C": {"log10_of_the_prefactor_per_s": 12.6, "log10_of_the_rate_per_s": {"r²SCAN+rVV10": 0.4, "HSE06+D3(BJ)": 2.8, "rev-vdW-DF2": -3.9, "RPBE+D3(0)": -9.2}, "spread_in_decades": 12.0}, "at_400_C": {"log10_of_the_prefactor_per_s": 12.7, "log10_of_the_rate_per_s": {"r²SCAN+rVV10": 7.3, "HSE06+D3(BJ)": 8.4, "rev-vdW-DF2": 5.4, "RPBE+D3(0)": 3.1}, "spread_in_decades": 5.3}}, "landing_from_above": {"height_A": 0.9, "nearest_neighbours_A": {"C": [1.74, 1.74, 1.74]}, "moment_in_the_guest's_paw_sphere_muB": 0.0, "guest_bader_charge_e": 2.33, "largest_move_of_a_sheet_atom_A": 0.78, "cell_moment_muB": 0}, "top_of_the_path": {"height_A": -0.01, "nearest_neighbours_A": {"C": [1.66, 1.66, 1.66]}, "moment_in_the_guest's_paw_sphere_muB": 0.0, "guest_bader_charge_e": 2.7, "largest_move_of_a_sheet_atom_A": 0.44, "cell_moment_muB": 0, "energy_of_deforming_the_sheet_alone_eV": 1.53}, "path": {"about": "From above to below, in r²SCAN+rVV10 on the quicker settings and the coarser mesh. Energies count from the landing from above, and the images' include the smearing's entropy. Images are only roughly relaxed, on springs, and can lie a few per cent over a saddle. Of two humps in a hop that mirror each other only one was climbed.", "steps": [{"minimum_eV": 0.0, "height_A": 0.9, "nearest_neighbours_A": {"C": [1.74, 1.74, 1.74]}}, {"hop": "climbed", "top_eV": 0.75, "images_height_A": [0.9, 0.41, -0.01, -0.42, -0.9], "images_eV": [0.0, 0.41, 0.75, 0.35, 0.0], "images_cell_moment_muB": [0.0, 0.0, 0.0, 0.0, 0.0]}, {"minimum_eV": 0.0, "height_A": -0.9, "nearest_neighbours_A": {"C": [1.74, 1.74, 1.74]}}], "crosses_this_far_from_the_axis_A": 0.0}, "structures": {"about": "Cartesian positions in Å, from r²SCAN+rVV10, of the guest and then of 24 of the sheet's atoms about its way.", "cell": [[14.737, 0.0, 0.0], [-7.368, 12.762, 0.0], [0.0, 0.0, 14.0]], "empty": ["C 1.19 -0.51 0.00", "C -1.14 1.99 0.00", "C 0.15 1.28 0.00", "C -1.18 3.46 0.00", "C 1.15 -1.98 0.00", "C 2.40 -2.75 0.00", "C 2.46 0.05 0.00", "C 3.68 -0.68 0.00", "C 1.28 2.10 0.00", "C 2.53 1.46 0.00", "C 0.02 4.22 0.00", "C 1.25 3.53 0.00", "C 3.66 -2.09 0.00", "C 3.73 2.15 0.00", "C -3.73 -0.74 0.00", "C -3.72 -2.15 0.00", "C -2.50 -2.86 0.00", "C -2.50 -0.04 0.00", "C -1.37 -0.79 0.00", "C -3.65 2.10 0.00", "C -2.43 1.38 0.00", "C 0.00 -4.21 0.00", "C -1.28 -2.15 0.00", "C -0.02 -2.80 0.00"], "landing_from_above": ["Si 0.00 0.00 1.33", "C 1.40 -0.81 0.69", "C -1.25 2.20 0.40", "C 0.00 1.62 0.69", "C -1.24 3.58 0.09", "C 1.28 -2.18 0.40", "C 2.48 -2.87 0.09", "C 2.53 -0.02 0.40", "C 3.72 -0.71 0.10", "C 1.25 2.20 0.40", "C 2.47 1.43 0.34", "C 0.00 4.27 0.01", "C 1.24 3.58 0.09", "C 3.70 -2.14 0.02", "C 3.68 2.13 0.09", "C -3.72 -0.71 0.10", "C -3.70 -2.14 0.02", "C -2.48 -2.87 0.10", "C -2.53 -0.02 0.40", "C -1.40 -0.81 0.69", "C -3.68 2.13 0.09", "C -2.47 1.43 0.34", "C 0.00 -4.25 0.09", "C -1.28 -2.18 0.40", "C 0.00 -2.86 0.34"], "top_of_the_path": ["Si 0.00 0.00 0.00", "C 1.42 -0.83 0.19", "C -1.27 2.22 -0.05", "C 0.00 1.65 0.07", "C -1.26 3.61 -0.02", "C 1.28 -2.21 0.08", "C 2.50 -2.89 0.09", "C 2.55 -0.01 0.24", "C 3.75 -0.72 0.19", "C 1.26 2.22 0.17", "C 2.48 1.43 0.23", "C 0.00 4.29 0.05", "C 1.25 3.61 0.13", "C 3.71 -2.15 0.13", "C 3.70 2.14 0.19", "C -3.75 -0.72 -0.20", "C -3.71 -2.14 -0.18", "C -2.50 -2.89 -0.17", "C -2.55 -0.01 -0.22", "C -1.42 -0.82 -0.24", "C -3.70 2.14 -0.13", "C -2.48 1.43 -0.15", "C 0.00 -4.27 -0.05", "C -1.28 -2.21 -0.17", "C 0.00 -2.86 -0.05"]}, "run_times": ["r²SCAN+rVV10 relaxations of the perfect sheet's unit in VASP, at eight lattice constants (2 atoms): 292 s on 8 vCPUs (AMD EPYC).", "r²SCAN+rVV10 relaxation in VASP, with any trials of other spin states, 4 runs (71 to 72 atoms): 2,560 to 10,787 s each on 16 vCPUs (AMD EPYC, Intel Xeon).", "a search for resting places and paths, by the learned potential PET-MAD-S 1.6 (72 atoms): 373 s on 8 vCPUs (AMD EPYC).", "r²SCAN+rVV10 relaxation of one image across its path, in VASP, 3 runs (72 atoms): 950 to 1,468 s each on 16 vCPUs (AMD EPYC, Intel Xeon).", "r²SCAN+rVV10 search for a saddle in VASP, with the guest's vibrations and any trials of other spin states there (72 atoms): 3,648 s on 16 vCPUs (AMD EPYC).", "single points in VASP, with any trials of other spin states, by r²SCAN+rVV10, rev-vdW-DF2, RPBE+D3(0), 3 runs (71 to 72 atoms): 3,577 to 10,283 s each on 16 vCPUs (AMD EPYC, Intel Xeon).", "single points in VASP, with any trials of other spin states, by r²SCAN+rVV10, HSE06+D3(BJ), 3 runs (71 to 72 atoms): 1,407 to 5,513 s each on 32 vCPUs (AMD EPYC, Intel Xeon).", "single points in VASP, with any trials of other spin states, by r²SCAN+rVV10 (71 atoms): 4,522 s on 16 vCPUs (AMD EPYC).", "the guest's vibrations by finite differences, in r²SCAN+rVV10, in VASP (72 atoms): 613 s on 16 vCPUs (AMD EPYC).", "single points in VASP, with any trials of other spin states, by r²SCAN+rVV10, rev-vdW-DF2, RPBE+D3(0) (1 atoms): 624 s on 8 vCPUs (AMD EPYC).", "single points in VASP, with any trials of other spin states, by r²SCAN+rVV10, HSE06+D3(BJ) (1 atoms): 360 s on 8 vCPUs (AMD EPYC).", "single points in VASP, with any trials of other spin states, by r²SCAN+rVV10 (1 atoms): 328 s on 8 vCPUs (AMD EPYC)."]}